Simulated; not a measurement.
{"formula": "ZnMn2(PO4)2", "space_group": "C2/c", "property": "effective masses", "method": {"name": "r²SCAN+U without spin–orbit coupling or phonons, as the bare bands' conductivity masses, averaged over each edge's carriers at 300 K", "program": "The DFT code and BoltzTraP2 26.3.1"}, "notes": ["A carrier's mass is the harmonic mean over directions.", "The distance to the next band is the least at one k-point, among the states within 0.1 eV of the edge.", "The masses are averaged over magnetic domains.", "The moments are held in their order, which a real crystal may have lost at 300 K. Another order, even of nearly the same energy, can halve or double a heavy mass.", "These masses can depend strongly on the U, and with the same U two codes differed by a quarter in one of our tests. Real carriers in such a crystal may hop as small polarons, which are left out.", "The remaining notes are on the crystal's structure and ground state.", "In our tests on oxides of divalent Mn or Ni, the gap in r²SCAN with a U was mostly too narrow, by up to 1.8 eV.", "r²SCAN+U can choose the wrong magnetic order, or give one to a crystal that really has none."], "caution": "Some of these results are doubtful; see the notes after them.", "values": {"electron_mass_mₑ": 0.48, "electron_masses_by_direction_mₑ": {"along b": 0.46, "across that direction": 0.49}, "electron_density_of_states_mass_mₑ": 0.47, "effective_density_of_conduction_states_at_300_K_per_cm3": 8.1e+18, "distance_to_the_next_conduction_band_of_its_spin_eV": 0.51, "hole_mass_mₑ": 8.1, "hole_masses_by_direction_mₑ": {"along c": 3.2, "normal to the bc plane": 28, "along b": 36}, "hole_density_of_states_mass_mₑ": 6.8, "effective_density_of_valence_states_at_300_K_per_cm3": 4.5e+20, "distance_to_the_next_valence_band_of_its_spin_eV": 0.0}, "structure": {"cell": {"a": 15.92, "b": 4.918, "c": 17.08, "beta": 115.59}, "sites": [["Zn", "8f", 0.2374, 0.066, 0.1666], ["Mn", "4a", 0, 0, 0], ["Mn", "4e", 0, 0.6912, 0.25], ["Mn", "8f", 0.1358, 0.4272, 0.9631], ["P", "8f", 0.1013, 0.4717, 0.6329], ["P", "8f", 0.1565, 0.052, 0.3773], ["O", "8f", 0.0123, 0.4754, 0.6471], ["O", "8f", 0.0788, 0.35, 0.0519], ["O", "8f", 0.1049, 0.0387, 0.7839], ["O", "8f", 0.1019, -0.0084, 0.9326], ["O", "8f", 0.1221, 0.1799, 0.6124], ["O", "8f", 0.1838, 0.3568, 0.3841], ["O", "8f", 0.1872, 0.4094, 0.2104], ["O", "8f", 0.2446, 0.1313, 0.9186]], "relaxed_in": "r²SCAN+U (U = 1.7 eV on Mn)", "starting_structure": "a calculated one from the Materials Project"}, "ground_state": {"method": "r²SCAN+U", "program": "dft", "energy_above_hull_meV_per_atom": 42, "magnetic_order": "antiferromagnetic"}, "notes_on_the_results": {"notes": ["The magnetic cell is twice as large as the crystal's primitive cell. That folds the bands, so the next band can be the same one, brought from another wavevector.", "A check of the slopes at some points suggests that the interpolation makes the holes about 13% too heavy."], "on_the_method": {"known_error": "We have no test on magnets or on bands as narrow as its holes', whose masses depend strongly on the functional and the U, and whose real carriers often hop as small polarons."}}, "run_times": {"this_property": ["r²SCAN+U single point with band energies, 12 runs (104 atoms, 50 k-points, spin-polarised): from 3.0 min (bands at 31 k-points) to 14 min (bands at 104 k-points) on 16 vCPUs, summing to 87 min.", "BoltzTraP2, band interpolation and Boltzmann transport (104 atoms, 22 bands, 571 irreducible k-points): 29 s on 4 vCPUs (Intel Xeon).", "Together these used 23 vCPU-hours."]}}